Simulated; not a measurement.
{"material": "amorphous Ti₀.₆Ca₀.₄O₁.₆ on monolayer WSe₂", "family": "amorphous insulators on monolayer channels", "design": {"channel": "WSe2", "host": "Ti", "guest": "Ca", "share": 0.4, "nitrogen": 0}, "what": "one periodic stack of amorphous Ti₀.₆Ca₀.₄O₁.₆ and monolayer WSe₂, with two interfaces", "formula": "Ca20Ti30W12H8O84Se24", "method": "A stack is periodic, with one perfect trigonal prismatic sheet of 12 formula units between the two faces of a film of the insulator. The film was melted and quenched alone by the learned potential PET-MAD, with every mass set to 25 u, and four hydrogens on each face, which extra anions balance (two H₂O in an oxide). Restraints kept it within 21 Å, the anions apart, and each hydrogen on an anion near its face. That potential, with D3's dispersion, laid the sheet on the film and set the stack's height. Then r²SCAN+rVV10 relaxed its atoms for up to about eight steps at Γ, and r²SCAN at one other k-point lined up the sheet and the film's middle by the potentials at their atoms. The insulator's edges are medians over 6 cells of the glass alone, which PET-MAD quenched and r²SCAN relaxed. They are from PBE0 with 1/ε∞ of exact exchange, in one snapshot of PET-MAD's zero-point and 300 K vibrations. The sheet is cut from the 2H crystal, as r²SCAN+rVV10 relaxes that. Its edges are the free sheet's in HSE06, each moved as spin–orbit coupling moves r²SCAN's. The code is our DFT code, but for the crystal, the spin–orbit shifts and the glass's ε∞, which are VASP's.", "check_against_measurements": {"summary": "This method failed its check, against 20 barriers for holes by photoemission on MoS₂ and WS₂ of one or more layers. A change of insulator was 1.31 eV off (root mean square), where 0.5 was allowed and predicting no change gives 1.28. The values were 1.0 eV off, and the worst, one each of TiO₂ and ZnO, 2.5 eV. Three changes of channel on silica were 0.95 eV off, against 0.57. Six conduction edges by internal photoemission were from 0.4 eV too low to 1.4 eV too high. These figures are from before hydrogen was tethered to the anions in the melt. The channel's gap, which the barrier for electrons subtracts, is unchecked, as are the density, the permittivity and the bonds.", "properties": {}}, "caveats": ["The barriers rest on the dipoles of the film's faces, which the potential and the assumed amount of hydrogen set, and the standard errors leave that out. The potential feels no long-range field, and nothing keeps a film unpolarised. So a stack's barriers are for the film's middle, between faces whose own can differ by 2 eV. An insulator that is grown on a sheet may meet it quite differently, and its screening of the sheet's gap isn't included.", "A stack has a gap if r²SCAN gives it over 0.3 eV at its one k-point. The others are averaged in, and the mean is unsound if they are the majority.", "By our own rule, a cell is partly crystallised if its cations' strongest Bragg peak is over half a perfect crystal's. Glassy ones have 0.15 to 0.4 of it, and some lie between.", "The hybrid's gaps of these glasses can miss those of real films by about 2 eV either way. Silica's is 9.9 eV against a measured 8.9 (Afanas'ev and Stesmans, 2000).", "The quick quench leaves defects in some films, such as molecules of water, or silicon with under four anions."], "this_stack": {"electron_barrier_ev": 1.641, "hole_barrier_ev": 2.085, "r2scan_gap_at_one_k_point_ev": 2.261}, "mean_of_all_stacks": {"electron_barrier_ev": 1.178, "hole_barrier_ev": 2.547, "percent_with_a_gap": 100.0}, "partly_crystallised": false, "strongest_bragg_peak_of_the_cations": 0.211, "closest_pair_across_without_hydrogen": {"atoms": "Se–O", "angstrom": 2.92}, "hydrogens_on_no_anion": 0, "quench_ps": 15.3, "structure_from_learned_potential": {"lattice_angstrom": [[11.424, 0.0, 0.0], [-5.712, 9.894, 0.0], [0.0, 0.0, 25.452]], "sites_fractional": [["W", 0.1859, 0.6779, 0.0583], ["Se", 0.8534, 0.3451, 0.9938], ["Se", 0.8536, 0.3463, 0.1243], ["W", 0.3534, 0.0135, 0.0578], ["Se", 0.0199, 0.6792, 0.9935], ["Se", 0.0202, 0.6808, 0.1236], ["W", 0.1872, 0.1802, 0.0572], ["Se", 0.8519, 0.8458, 0.9928], ["Se", 0.8536, 0.8459, 0.1236], ["W", 0.3525, 0.5122, 0.0584], ["Se", 0.0193, 0.1798, 0.9928], ["Se", 0.0215, 0.1796, 0.1233], ["W", 0.5206, 0.8454, 0.0583], ["Se", 0.1862, 0.5119, 0.9929], ["Se", 0.1866, 0.5129, 0.1242], ["W", 0.5202, 0.3467, 0.0585], ["Se", 0.1869, 0.0127, 0.9918], ["Se", 0.1857, 0.0131, 0.1218], ["W", 0.6862, 0.6794, 0.0585], ["Se", 0.3544, 0.347, 0.9925], ["Se", 0.3524, 0.3449, 0.1237], ["W", 0.8533, 0.0125, 0.0585], ["Se", 0.5197, 0.6788, 0.993], ["Se", 0.5193, 0.6788, 0.1237], ["W", 0.6875, 0.1791, 0.0589], ["Se", 0.3534, 0.8454, 0.9929], ["Se", 0.3529, 0.846, 0.1226], ["W", 0.8532, 0.5126, 0.0589], ["Se", 0.5218, 0.1803, 0.9939], ["Se", 0.52, 0.1797, 0.1232], ["W", 0.0191, 0.8463, 0.0576], ["Se", 0.6868, 0.5129, 0.9933], ["Se", 0.6867, 0.5133, 0.1239], ["W", 0.0207, 0.3468, 0.0587], ["Se", 0.6869, 0.0126, 0.9933], ["Se", 0.6866, 0.0116, 0.124], ["O", 0.7801, 0.6633, 0.3734], ["O", 0.9584, 0.9037, 0.6019], ["Ti", 0.5893, 0.9852, 0.3303], ["O", 0.1641, 0.6746, 0.7013], ["Ti", 0.7698, 0.9395, 0.2649], ["O", 0.472, 0.6227, 0.6696], ["O", 0.9446, 0.5246, 0.7707], ["O", 0.603, 0.8226, 0.5884], ["O", 0.4561, 0.0102, 0.4981], ["Ti", 0.5594, 0.1277, 0.8104], ["O", 0.4036, 0.2157, 0.2888], ["O", 0.353, 0.3854, 0.5822], ["O", 0.8075, 0.0961, 0.4302], ["Ca", 0.1227, 0.5247, 0.4213], ["Ti", 0.0446, 0.8372, 0.2874], ["O", 0.0815, 0.1543, 0.5257], ["Ca", 0.0139, 0.4836, 0.6377], ["O", 0.146, 0.7225, 0.8204], ["O", 0.8737, 0.4195, 0.3463], ["Ca", 0.273, 0.8864, 0.3917], ["Ca", 0.935, 0.9657, 0.3761], ["Ti", 0.6076, 0.549, 0.398], ["O", 0.2284, 0.5636, 0.6019], ["O", 0.8926, 0.6348, 0.285], ["O", 0.3426, 0.1395, 0.6623], ["O", 0.2823, 0.0976, 0.526], ["O", 0.6604, 0.1642, 0.34], ["Ti", 0.9901, 0.7549, 0.5826], ["Ti", 0.4898, 0.172, 0.3422], ["Ti", 0.6112, 0.8096, 0.6595], ["Ca", 0.5281, 0.3304, 0.6318], ["O", 0.0461, 0.1342, 0.6675], ["O", 0.1528, 0.8804, 0.474], ["O", 0.6685, 0.2293, 0.4414], ["Ti", 0.0266, 0.5822, 0.3166], ["O", 0.3487, 0.6231, 0.3847], ["Ti", 0.9584, 0.6268, 0.8266], ["Ti", 0.6927, 0.2131, 0.5778], ["O", 0.9589, 0.1454, 0.7738], ["Ti", 0.5329, 0.9228, 0.5524], ["O", 0.6287, 0.4819, 0.2539], ["O", 0.3547, 0.6733, 0.7773], ["O", 0.5925, 0.368, 0.3582], ["Ti", 0.2969, 0.4211, 0.514], ["O", 0.8819, 0.5087, 0.8837], ["O", 0.7084, 0.0952, 0.5277], ["Ti", 0.2211, 0.6332, 0.5337], ["O", 0.6014, 0.9406, 0.2604], ["Ca", 0.7289, 0.7902, 0.5136], ["O", 0.6971, 0.2567, 0.6515], ["O", 0.0729, 0.3124, 0.4157], ["O", 0.0988, 0.0049, 0.8364], ["O", 0.3382, 0.3508, 0.4617], ["O", 0.7425, 0.7697, 0.6717], ["O", 0.652, 0.8236, 0.7804], ["Ca", 0.3323, 0.8917, 0.6525], ["O", 0.3526, 0.3946, 0.3587], ["O", 0.1419, 0.7409, 0.2752], ["Ti", 0.5113, 0.838, 0.7708], ["O", 0.4932, 0.376, 0.7166], ["O", 0.4125, 0.1086, 0.7703], ["Ti", 0.1669, 0.6109, 0.7639], ["O", 0.119, 0.9732, 0.2418], ["Ti", 0.3607, 0.2087, 0.7281], ["Ti", 0.745, 0.6601, 0.2962], ["O", 0.9017, 0.4847, 0.4457], ["O", 0.6871, 0.1507, 0.7554], ["O", 0.07, 0.6396, 0.5461], ["O", 0.5643, 0.5822, 0.3259], ["Ca", 0.9094, 0.233, 0.3463], ["O", 0.979, 0.8997, 0.7162], ["Ti", 0.0781, 0.2458, 0.7252], ["O", 0.3883, 0.6747, 0.2747], ["O", 0.4936, 0.9515, 0.821], ["O", 0.8719, 0.8484, 0.2934], ["O", 0.7665, 0.9921, 0.3337], ["O", 0.5836, 0.6683, 0.4362], ["Ti", 0.0978, 0.0317, 0.4848], ["Ti", 0.3307, 0.5015, 0.6298], ["Ca", 0.3732, 0.4903, 0.7485], ["O", 0.5249, 0.9058, 0.3997], ["Ti", 0.7532, 0.3866, 0.4037], ["Ti", 0.2814, 0.9359, 0.5248], ["O", 0.8782, 0.7136, 0.8048], ["O", 0.3951, 0.1176, 0.3989], ["Ca", 0.2602, 0.9541, 0.8357], ["Ti", 0.7557, 0.1591, 0.6902], ["O", 0.0853, 0.8931, 0.3533], ["Ca", 0.1799, 0.118, 0.6017], ["O", 0.9284, 0.2905, 0.6972], ["O", 0.67, 0.7418, 0.2423], ["O", 0.2834, 0.7208, 0.4662], ["O", 0.5437, 0.0362, 0.6051], ["Ti", 0.9092, 0.9481, 0.6643], ["O", 0.2343, 0.2468, 0.7558], ["O", 0.6655, 0.4692, 0.4486], ["Ca", 0.8808, 0.676, 0.7143], ["O", 0.0841, 0.6684, 0.3763], ["Ca", 0.8211, 0.4826, 0.5243], ["O", 0.6143, 0.3059, 0.5542], ["Ca", 0.3609, 0.8435, 0.2457], ["O", 0.3465, 0.8132, 0.5647], ["Ca", 0.8997, 0.3076, 0.7931], ["Ca", 0.8937, 0.9218, 0.7954], ["O", 0.1488, 0.1046, 0.422], ["Ti", 0.4479, 0.724, 0.4415], ["O", 0.0826, 0.1807, 0.3346], ["O", 0.8726, 0.336, 0.5688], ["Ca", 0.9459, 0.2362, 0.5002], ["Ca", 0.1331, 0.1728, 0.2512], ["O", 0.9022, 0.0827, 0.237], ["O", 0.7192, 0.2493, 0.8491], ["O", 0.4213, 0.9794, 0.3191], ["Ti", 0.3115, 0.5391, 0.315], ["O", 0.1272, 0.488, 0.3151], ["O", 0.9179, 0.6259, 0.6318], ["O", 0.225, 0.3985, 0.6791], ["O", 0.9246, 0.9067, 0.4644], ["O", 0.1288, 0.433, 0.7677], ["O", 0.3286, 0.4102, 0.2619], ["O", 0.1793, 0.8912, 0.5906], ["O", 0.8672, 0.6952, 0.5292], ["Ti", 0.1918, 0.2668, 0.3913], ["O", 0.3518, 0.0298, 0.2147], ["O", 0.4519, 0.142, 0.868], ["Ti", 0.4569, 0.3958, 0.2969], ["O", 0.5059, 0.8725, 0.6995], ["Ca", 0.4743, 0.2387, 0.4753], ["O", 0.1454, 0.4481, 0.5071], ["Ti", 0.6468, 0.0494, 0.4522], ["O", 0.5855, 0.8694, 0.4875], ["O", 0.7672, 0.0069, 0.6675], ["O", 0.4006, 0.604, 0.5094], ["Ca", 0.9525, 0.7176, 0.4359], ["H", 0.2533, 0.0017, 0.2235], ["H", 0.3972, 0.1068, 0.2384], ["H", 0.6752, 0.4337, 0.246], ["H", 0.5723, 0.7021, 0.2444], ["H", 0.7362, 0.3241, 0.872], ["H", 0.1375, 0.0993, 0.8274], ["H", 0.8829, 0.5385, 0.9192], ["H", 0.4916, 0.1605, 0.9027]]}, "structure_after_r2scan": {"lattice_angstrom": [[11.424, 0.0, 0.0], [-5.712, 9.894, 0.0], [0.0, 0.0, 25.452]], "sites_fractional": [["W", 0.2163, 0.6498, 0.0543], ["Se", 0.8841, 0.3161, 0.9885], ["Se", 0.8834, 0.3166, 0.12], ["W", 0.3833, 0.9841, 0.0537], ["Se", 0.05, 0.6495, 0.9883], ["Se", 0.049, 0.6504, 0.1195], ["W", 0.2171, 0.15, 0.0533], ["Se", 0.8815, 0.8167, 0.9882], ["Se", 0.884, 0.8172, 0.1203], ["W", 0.3832, 0.4834, 0.0545], ["Se", 0.0495, 0.1501, 0.9884], ["Se", 0.0519, 0.1506, 0.1195], ["W", 0.5503, 0.8167, 0.0546], ["Se", 0.2171, 0.4838, 0.9887], ["Se", 0.2167, 0.4837, 0.1202], ["W", 0.55, 0.3171, 0.0542], ["Se", 0.2163, 0.9828, 0.9875], ["Se", 0.2145, 0.9817, 0.118], ["W", 0.7165, 0.651, 0.0547], ["Se", 0.3839, 0.3177, 0.9883], ["Se", 0.3828, 0.3157, 0.12], ["W", 0.8834, 0.9832, 0.0544], ["Se", 0.5498, 0.6503, 0.9889], ["Se", 0.5494, 0.6495, 0.1206], ["W", 0.7178, 0.15, 0.0539], ["Se", 0.3837, 0.8164, 0.9888], ["Se", 0.3828, 0.8178, 0.1198], ["W", 0.8829, 0.4828, 0.054], ["Se", 0.5511, 0.151, 0.9885], ["Se", 0.5516, 0.1505, 0.1191], ["W", 0.0484, 0.8163, 0.0532], ["Se", 0.7156, 0.4844, 0.9889], ["Se", 0.7169, 0.4836, 0.1199], ["W", 0.0506, 0.3174, 0.0543], ["Se", 0.7167, 0.9824, 0.9886], ["Se", 0.7172, 0.9837, 0.1202], ["O", 0.7956, 0.7147, 0.3701], ["O", 0.9498, 0.9089, 0.6046], ["Ti", 0.602, 0.0183, 0.3326], ["O", 0.1455, 0.6514, 0.7064], ["Ti", 0.7784, 0.9726, 0.2644], ["O", 0.45, 0.6031, 0.6707], ["O", 0.8993, 0.5048, 0.7622], ["O", 0.5913, 0.8232, 0.5894], ["O", 0.4532, 0.0325, 0.5089], ["Ti", 0.5148, 0.0966, 0.8054], ["O", 0.4159, 0.2431, 0.2908], ["O", 0.3345, 0.3977, 0.5828], ["O", 0.8128, 0.1278, 0.4299], ["Ca", 0.1323, 0.5478, 0.4232], ["Ti", 0.0548, 0.8686, 0.2864], ["O", 0.068, 0.1652, 0.5274], ["Ca", 0.9856, 0.4676, 0.652], ["O", 0.1067, 0.6972, 0.8196], ["O", 0.873, 0.4463, 0.345], ["Ca", 0.266, 0.9066, 0.3908], ["Ca", 0.9346, 0.9844, 0.3768], ["Ti", 0.6329, 0.581, 0.3957], ["O", 0.2212, 0.5972, 0.6085], ["O", 0.9021, 0.6674, 0.2843], ["O", 0.3356, 0.1731, 0.6582], ["O", 0.2668, 0.1052, 0.532], ["O", 0.669, 0.1975, 0.3439], ["Ti", 0.9822, 0.7642, 0.5869], ["Ti", 0.4911, 0.1963, 0.3468], ["Ti", 0.5956, 0.7959, 0.6591], ["Ca", 0.5274, 0.3578, 0.6338], ["O", 0.022, 0.1205, 0.6726], ["O", 0.152, 0.8979, 0.4754], ["O", 0.6411, 0.2335, 0.4418], ["Ti", 0.0276, 0.61, 0.3202], ["O", 0.3564, 0.6468, 0.3857], ["Ti", 0.9179, 0.5982, 0.8207], ["Ti", 0.6997, 0.2422, 0.5815], ["O", 0.9331, 0.1307, 0.7787], ["Ti", 0.5427, 0.9476, 0.5548], ["O", 0.6359, 0.5104, 0.2549], ["O", 0.3279, 0.6463, 0.781], ["O", 0.5899, 0.393, 0.3652], ["Ti", 0.3052, 0.4418, 0.5131], ["O", 0.8554, 0.4636, 0.8728], ["O", 0.7084, 0.1232, 0.5273], ["Ti", 0.226, 0.653, 0.5351], ["O", 0.6082, 0.9734, 0.2627], ["Ca", 0.7241, 0.7979, 0.5173], ["O", 0.6909, 0.284, 0.6535], ["O", 0.0915, 0.3389, 0.4172], ["O", 0.0528, 0.9785, 0.8463], ["O", 0.3459, 0.3629, 0.4629], ["O", 0.7217, 0.7456, 0.6642], ["O", 0.6222, 0.7931, 0.775], ["Ca", 0.2867, 0.8212, 0.6525], ["O", 0.3546, 0.4196, 0.3583], ["O", 0.1543, 0.7711, 0.2826], ["Ti", 0.4824, 0.8118, 0.7685], ["O", 0.488, 0.376, 0.7238], ["O", 0.3688, 0.0796, 0.765], ["Ti", 0.1441, 0.5903, 0.7692], ["O", 0.1378, 0.0047, 0.2412], ["Ti", 0.3463, 0.2082, 0.7266], ["Ti", 0.7538, 0.6938, 0.2937], ["O", 0.9015, 0.4293, 0.4491], ["O", 0.6403, 0.1258, 0.7486], ["O", 0.0758, 0.6621, 0.5379], ["O", 0.576, 0.6077, 0.3273], ["Ca", 0.9258, 0.2661, 0.3482], ["O", 0.9421, 0.8767, 0.7217], ["Ti", 0.0488, 0.2325, 0.7298], ["O", 0.3919, 0.6961, 0.2761], ["O", 0.4584, 0.9229, 0.8168], ["O", 0.8834, 0.8829, 0.2889], ["O", 0.7799, 0.0275, 0.3333], ["O", 0.5908, 0.6832, 0.438], ["Ti", 0.0904, 0.0461, 0.4876], ["Ti", 0.3007, 0.5029, 0.6316], ["Ca", 0.3589, 0.4776, 0.7487], ["O", 0.5385, 0.9286, 0.4015], ["Ti", 0.7605, 0.393, 0.4048], ["Ti", 0.2713, 0.9456, 0.5299], ["O", 0.8373, 0.6897, 0.8059], ["O", 0.3831, 0.1372, 0.4001], ["Ca", 0.2119, 0.9312, 0.8302], ["Ti", 0.7118, 0.137, 0.6838], ["O", 0.0894, 0.92, 0.3528], ["Ca", 0.1625, 0.1389, 0.6043], ["O", 0.888, 0.2567, 0.6971], ["O", 0.6713, 0.7723, 0.2433], ["O", 0.2959, 0.7422, 0.468], ["O", 0.5994, 0.0581, 0.6158], ["Ti", 0.8886, 0.9367, 0.6684], ["O", 0.2176, 0.2447, 0.7532], ["O", 0.7348, 0.526, 0.442], ["Ca", 0.8235, 0.6505, 0.7141], ["O", 0.073, 0.6845, 0.3833], ["Ca", 0.8369, 0.4991, 0.5213], ["O", 0.6195, 0.3327, 0.5553], ["Ca", 0.3707, 0.8714, 0.2496], ["O", 0.3553, 0.8343, 0.5672], ["Ca", 0.853, 0.2845, 0.7903], ["Ca", 0.858, 0.9033, 0.7999], ["O", 0.1412, 0.1183, 0.4248], ["Ti", 0.4574, 0.746, 0.4415], ["O", 0.0888, 0.203, 0.3355], ["O", 0.8783, 0.3571, 0.5735], ["Ca", 0.9493, 0.267, 0.4987], ["Ca", 0.1382, 0.1974, 0.2518], ["O", 0.9097, 0.1132, 0.2347], ["O", 0.6709, 0.2098, 0.8464], ["O", 0.4307, 0.0069, 0.3235], ["Ti", 0.3115, 0.5591, 0.3161], ["O", 0.1282, 0.5136, 0.3195], ["O", 0.9199, 0.634, 0.6356], ["O", 0.1857, 0.3943, 0.678], ["O", 0.918, 0.9181, 0.4666], ["O", 0.0861, 0.4093, 0.7705], ["O", 0.3324, 0.4331, 0.2628], ["O", 0.1707, 0.8898, 0.5953], ["O", 0.8609, 0.7031, 0.5328], ["Ti", 0.2005, 0.284, 0.3924], ["O", 0.3748, 0.0624, 0.2143], ["O", 0.4052, 0.1091, 0.8632], ["Ti", 0.4628, 0.4212, 0.2983], ["O", 0.4721, 0.843, 0.698], ["Ca", 0.4609, 0.2395, 0.4809], ["O", 0.1545, 0.4697, 0.5107], ["Ti", 0.6527, 0.0742, 0.4541], ["O", 0.5907, 0.8926, 0.4916], ["O", 0.7421, 0.9799, 0.6764], ["O", 0.4108, 0.6223, 0.5096], ["Ca", 0.9472, 0.7412, 0.4393], ["H", 0.2787, 0.0405, 0.2231], ["H", 0.4259, 0.1423, 0.236], ["H", 0.6832, 0.4645, 0.244], ["H", 0.5735, 0.7334, 0.2468], ["H", 0.6908, 0.2862, 0.8688], ["H", 0.0896, 0.0749, 0.8491], ["H", 0.8845, 0.4774, 0.9089], ["H", 0.4487, 0.1238, 0.8969]]}, "definitions": "The barrier for holes is the channel's valence edge less the insulator's, and that for electrons is the insulator's conduction edge less the channel's. By our own rule, the glass's valence edge passes over one filled level for every 20 anions, which in oxides usually puts it 0.2 to 0.7 eV under the highest, and with nitrogen can put it further. Its conduction edge passes over up to as many empty levels that are spread over fewer than ten atoms.", "run_times": ["r²SCAN and HSE06 on the channel in our DFT code, 2 runs (3 to 12 atoms): 24 to 45 s each on 16 vCPUs (AMD EPYC, Intel Xeon).", "melt, quench and vibrations of the glass with PET-MAD, 6 runs (104 atoms): 1,650 to 1,858 s each on 4 vCPUs (AMD EPYC).", "r²SCAN relaxation of the glass in our DFT code, 6 runs (104 atoms): 216 to 1,390 s each on 16 vCPUs (AMD EPYC, Intel Xeon).", "levels of the glass in our DFT code, once with HSE06 and twice with dielectric-dependent PBE0, 6 runs (104 atoms): 281 to 527 s each on 16 vCPUs (AMD EPYC, Intel Xeon).", "melt and quench of the film with PET-MAD, 16 runs (142 atoms): 1,912 to 2,545 s each on 4 vCPUs (AMD EPYC).", "relaxation of the sheet on the film with PET-MAD and D3, 16 runs (178 atoms): 501 to 804 s each on 4 vCPUs (AMD EPYC).", "r²SCAN+rVV10 relaxation of the stack in our DFT code, 16 runs (178 atoms): 92 to 715 s each on 16 vCPUs (AMD EPYC, Intel Xeon)."]}